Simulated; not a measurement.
{"formula": "Au7Bi2", "space_group": "R-3m", "property": "electric field gradients and quadrupole couplings", "method": {"name": "r²SCAN", "program": "dft", "known_error": "These runs use's own PAW data, which differ from the ground state's."}, "notes": ["Spin–orbit coupling is left out, which can move the gradients at and beside Au and Bi. In our tests it moved some heavy elements' by next to nothing, and Bi's in Bi₂Se₃ by over half."], "caution": "Some of these results are doubtful; see the notes after them.", "structure": {"cell": {"a": 5.625, "c": 41.733}, "sites": [["Au", "3a", 0, 0, 0], ["Au", "6c", 0, 0, 0.1125], ["Au", "6c", 0, 0, 0.2212], ["Au", "9d", 0.5, 0, 0.5], ["Au", "18h", 0.1653, 0.8347, 0.7222], ["Bi", "6c", 0, 0, 0.3531], ["Bi", "6c", 0, 0, 0.4325]], "relaxed_in": "r²SCAN", "starting_structure": "a calculated one from the Alexandria database"}, "values": {"sites": {"Au1": {"Vzz_1e21_V_per_m2": -24.2, "asymmetry": 0.0, "isotope": "197Au", "quadrupole_coupling_size_MHz": 320, "highest_NQR_line_MHz": 160}, "Au2": {"Vzz_1e21_V_per_m2": -19.1, "asymmetry": 0.0, "isotope": "197Au", "quadrupole_coupling_size_MHz": 252, "highest_NQR_line_MHz": 126}, "Au3": {"Vzz_1e21_V_per_m2": -21.9, "asymmetry": 0.0, "isotope": "197Au", "quadrupole_coupling_size_MHz": 289, "highest_NQR_line_MHz": 145}, "Au4": {"Vzz_1e21_V_per_m2": -23.1, "asymmetry": 0.75, "isotope": "197Au", "quadrupole_coupling_size_MHz": 305, "highest_NQR_line_MHz": 166}, "Au5": {"Vzz_1e21_V_per_m2": -22.7, "asymmetry": 0.15, "isotope": "197Au", "quadrupole_coupling_size_MHz": 301, "highest_NQR_line_MHz": 151}, "Bi1": {"Vzz_1e21_V_per_m2": -4.83, "asymmetry": 0.0, "Vzz_axis": "along c (towards a neighbouring Bi)", "isotope": "209Bi", "quadrupole_coupling_size_MHz": 49.2, "highest_NQR_line_MHz": 8.21}, "Bi2": {"Vzz_1e21_V_per_m2": -17.0, "asymmetry": 0.0, "Vzz_axis": "along c (towards a neighbouring Bi)", "isotope": "209Bi", "quadrupole_coupling_size_MHz": 174, "highest_NQR_line_MHz": 28.9}}}, "ground_state": {"method": "r²SCAN", "program": "dft", "energy_above_hull_meV_per_atom": 47, "magnetic_order": "none"}, "notes_on_the_results": {"notes": ["The gradients are for atoms at rest. Vzz is the tensor's principal value of largest size. A coupling is the size of eQVzz/h, for the isotope's tabulated quadrupole moment Q (Stone, IAEA, INDC(NDS)-0833, 2021, and for Bi arXiv:2503.19488). A site's number counts its element's sites in the structure's order.", "At Bi2, a coarser mesh of k-points changes the gradient by 7%.", "By Löwdin's projections in the DFT code, Bi1's p orbital along the axis of Vzz holds 1.04 electrons, and the two across it 1.06 each on average; Bi2's p orbital along the axis of Vzz holds 1.03 electrons, and the two across it 1.06 each on average. These counts move charge from anions to cations, so they compare only between sites with like neighbours, and to about 0.03 electron. In our tests an imbalance of under 0.2 electron followed the gradient poorly.", "The gradient at Au1, Au2, Au3, Au4 and Au5 is less sure than the known error says. Those of linear gold(I) were 11 to 38% too small, and those of square-planar gold(III) up to 1.9 mm/s off, most of all where the measured one is near zero.", "At Au1, Au2, Au3, Au4 and Au5, a coarser mesh of k-points may change the gradient by up to a quarter, or by 0.04 × 10²¹ V/m² where it is small.", "The remaining notes are on the crystal's structure and ground state.", "Spin–orbit coupling takes the ground state's density of states at the Fermi level from 0.18 to 0.24 per eV per atom."]}, "run_times": {"this_property": ["r²SCAN single point with electric field gradients (18 atoms, 675 k-points): 2.4 min on 4 vCPUs (Intel Xeon).", "r²SCAN single point with electric field gradients on a coarser k-mesh as a check (18 atoms, 338 k-points): 3.0 min on 4 vCPUs (Intel Xeon).", "r²SCAN single point (18 atoms, 338 k-points): 13 s on 16 vCPUs (AMD EPYC).", "Together these used 25 vCPU-minutes."]}}